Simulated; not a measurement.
{"formula": "Sr2Mn3O8", "space_group": "C2/m", "property": "lattice thermal conductivity", "of": {"temperature_K": 300}, "method": {"name": "the phonons' Boltzmann equation with three-phonon, four-phonon and isotope scattering but none by spins, and wave-like tunnelling between branches, on forces from r²SCAN+U", "program": "The DFT code, phono3py 4.13 and FourPhonon 1.3, with our own scripts for the force constants", "known_error": "In our test of r²SCAN near 300 K on 44 crystals that are bonded in three dimensions, it lay typically 13% above single crystals' measured values and 50% above polycrystals', and one in ten was off by a factor of 2. None of those was a metal or a magnet, or held hydrogen."}, "notes": ["The conductivity is a mean over directions, for the perfect lattice as it is at 0 K, whether or not that survives to this temperature.", "The force constants were fitted to the forces in 54 randomly displaced supercells, with Born charges found by perturbation theory with PBEsol+U, on the crystal as relaxed in that, with a U of 3.9 eV on Mn.", "The strongest bonds set the cubic forces' share, which says little of a loosely held atom.", "The carriers' medians are weighted by the heat that each mode carries, and that of the free path needn't be the product of the other two. These medians follow whichever modes still carry the heat, so more scattering can raise them.", "Branches are counted from the lowest at each wavevector.", "The phonons' mesh has 630 wavevectors, and a listed mode's share of the heat is that of all its equivalent wavevectors together. The modes nearest Γ also stand for the longer waves that the mesh misses, so their shares, and those of the lowest frequencies, depend on the mesh.", "Tunnelling between branches is in the conductivity, and is left out of the shares of the heat and of the medians.", "The crystal is taken as perfectly ordered, and any mixing of its elements on one kind of site, as in a solid solution, would usually lower the conductivity, and greatly if their masses differ widely.", "An element's sites are numbered in the order in which the structure lists them.", "The heat capacity and the diffusivity too are the vibrations' alone.", "Wavevectors q are in the reciprocal axes of the conventional cell.", "The remaining notes are on the crystal's structure and ground state.", "In our tests on oxides, the gap in r²SCAN with a U missed measured ones by 0.5 eV on average, and was about as often too wide as too narrow.", "r²SCAN+U can choose the wrong magnetic order, or give one to a crystal that really has none."], "structure": {"cell": {"a": 11.607, "b": 5.912, "c": 5.023, "beta": 109.32}, "sites": [["Sr", "4i", 0.2769, 0, 0.8282], ["Mn", "2a", 0, 0, 0], ["Mn", "4h", 0, 0.2578, 0.5], ["O", "4i", 0.0915, 0, 0.3971], ["O", "4i", 0.4006, 0, 0.5274], ["O", "8j", 0.0928, 0.2198, 0.8845]], "relaxed_in": "r²SCAN+U (U = 1.7 eV on Mn)", "starting_structure": "a calculated one from the Alexandria database"}, "values": {"conductivity_W_per_m_K": 12, "conductivity_by_axis_W_per_m_K": {"a": 10, "b": 11, "c": 14}, "isotopically_pure_conductivity_W_per_m_K": 12, "conductivity_in_100_nm_grains_W_per_m_K": 6.7, "conductivity_by_axis_within_one_100_nm_grain_W_per_m_K": {"a": 5.6, "b": 6.6, "c": 7.9}, "frequency_below_which_heat_is_carried_in_100_nm_grains_cm-1": {"50%": 92, "90%": 258}, "percent_of_heat_by_the_lowest_three_branches_in_100_nm_grains": 69, "lattice_thermal_diffusivity_mm2_per_s": 4.7, "isochoric_heat_capacity_MJ_per_m3_K": 2.48, "heat_carriers": {"median_free_path_nm": 68, "median_speed_km_per_s": 3.4, "median_lifetime_ps": 16, "percent_of_heat_capacity_that_carries_half_the_heat": 0.81}, "frequency_below_which_heat_is_carried_cm-1": {"50%": 73, "90%": 194}, "percent_of_heat_by_frequency_cm-1": {"0 to 50": 28, "50 to 100": 45, "100 to 150": 14, "150 to 200": 4, "200 to 250": 3, "250 to 300": 2, "over 300": 5}, "percent_of_heat_by_branch": {"1": 25, "2": 30, "3": 27, "4": 2, "5": 1, "6": 1, "7 to 39": 14}, "modes_that_carry_the_most_heat": [{"branch": 3, "at": "q = (1/5, 0, 0)", "equivalent_wavevectors": 2, "frequency_cm-1": 40, "speed_km_per_s": 6.5, "lifetime_ps": 67, "percent_of_heat": 2.8}, {"branch": 3, "at": "q = (0, 0, 1/9)", "equivalent_wavevectors": 2, "frequency_cm-1": 53, "speed_km_per_s": 6.5, "lifetime_ps": 40, "percent_of_heat": 2.2}, {"branch": 1, "at": "q = (1/5, 0, −1/9)", "equivalent_wavevectors": 2, "frequency_cm-1": 25, "speed_km_per_s": 3.6, "lifetime_ps": 130, "percent_of_heat": 2.2}, {"branch": 2, "at": "q = (0, 0, 1/9)", "equivalent_wavevectors": 2, "frequency_cm-1": 31, "speed_km_per_s": 3.9, "lifetime_ps": 110, "percent_of_heat": 2.2}, {"branch": 3, "at": "q = (1/5, 1/7, 0)", "equivalent_wavevectors": 4, "frequency_cm-1": 62, "speed_km_per_s": 6.2, "lifetime_ps": 24, "percent_of_heat": 2.1}, {"branch": 1, "at": "q = (1/5, 1/7, 0)", "equivalent_wavevectors": 4, "frequency_cm-1": 35, "speed_km_per_s": 4.0, "lifetime_ps": 56, "percent_of_heat": 2.1}, {"branch": 2, "at": "q = (0, 1/7, 0)", "equivalent_wavevectors": 2, "frequency_cm-1": 31, "speed_km_per_s": 3.8, "lifetime_ps": 95, "percent_of_heat": 2.1}, {"branch": 3, "at": "q = (0, 1/7, 1/9)", "equivalent_wavevectors": 4, "frequency_cm-1": 77, "speed_km_per_s": 6.3, "lifetime_ps": 22, "percent_of_heat": 2.0}], "heat_capacity_weighted_anharmonic_linewidth_percent_of_frequency": 1.0, "cubic_forces_at_classical_thermal_displacements_percent_of_harmonic": 14, "four_phonon_percent_of_heat_carrying_phonons_scattering": 2, "tunnelling_percent_of_conductivity": 2}, "ground_state": {"method": "r²SCAN+U", "program": "dft", "energy_above_hull_meV_per_atom": 17, "magnetic_order": "antiferromagnetic"}, "notes_on_the_results": {"notes": ["The forces are those of the antiferromagnetic state that was calculated, at 0 K. Its spins then have less symmetry than the crystal, so the fit averages the force constants over their domains, and misses the harmonic forces by 0.4%. Heat that the spins carry is left out, and so is their scattering of phonons. That scattering would lower the lattice's part, above all where the spins are disordered. In our test at 300 K, MnF₂, MnO and MnTe, and NiO and Fe₂O₃ with a U, came out at 0.7 to 1.4 times their measured conductivities, but Cr₂O₃ at 3.4 times.", "The conductivity would be 3% higher without four-phonon scattering, and unchanged in the relaxation-time approximation.", "Our own correction for the longest sound waves, which phono3py's mesh samples poorly, gives 14% of the conductivity.", "The grains' walls are taken to scatter every phonon. The conductivity in grains includes 0.26 W/(m K) of tunnelling, which was calculated again with the walls' scattering added to the modes' widths. The values by axis within one grain include tunnelling.", "By the fitted force constants, the lowest optical mode at Γ is 144 cm⁻¹, moving the atoms mostly along b, with 57% of its kinetic energy on Sr, 28% on Mn (27% on Mn2) and 15% on O; and the lowest mode of the waves that double the cell, at the zone-boundary point q = (1, 0, 0), is 69 cm⁻¹, moving the atoms mostly along b, with 54% of its kinetic energy on Mn (39% on Mn2 and 15% on Mn1) and 38% on O (14% on O3 and 13% on O2). A mode can be low because its atoms are heavy, so these shares needn't show which atom is held most loosely.", "A separate calculation of its harmonic spectrum, by frozen waves, found no imaginary mode at its own wavevectors."]}, "run_times": {"this_property": ["Drawing of randomly displaced supercells: 2 s on 4 vCPUs (AMD EPYC).", "r²SCAN+U single point, 58 runs (spin-polarised): from 15 s (104 atoms, 2 k-points) to 76 s (130 atoms, 6 k-points) on 16 vCPUs (AMD EPYC), summing to 33 min.", "PBEsol+U single point, 2 runs (26 atoms, spin-polarised): 9 s (32 k-points) and 26 s (140 k-points) on 16 vCPUs (AMD EPYC).", "PBEsol+U relaxation (26 atoms, 32 k-points, spin-polarised, 6 steps): 17 s on 16 vCPUs (AMD EPYC).", "PBEsol+U single point with band energies, 3 runs (26 atoms, 140 k-points, spin-polarised): from 29 s (bands at 15 k-points) to 50 s (bands at 135 k-points) on 16 vCPUs (AMD EPYC), summing to 1.8 min.", "PBEsol+U DFPT permittivity and Born charges with their ground state (26 atoms, 60 k-points, further k-points of its own for the field's response, spin-polarised): 77 s on 16 vCPUs (AMD EPYC).", "phono3py and FourPhonon, phonon Boltzmann transport with three-phonon scattering and randomly sampled four-phonon processes, after a fit of force constants to given forces (13 atoms, 630 three-phonon q-points): 5.1 min on 16 vCPUs (Intel Xeon).", "Together these used 11 vCPU-hours."]}}